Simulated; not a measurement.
{"formula": "NaMgUCl6", "space_group": "P-31c", "property": "magnetic ground state among collinear orders", "method": {"name": "r²SCAN+U (U = 1 eV on uranium)", "program": "dft", "known_error": "On oxides and halides of Ce and uranium we have tested it on only two measured magnets, which are too few to give its error."}, "notes": ["The moments are spins alone, and a site's is that within a sphere whose radius is about 0.4 of its atom's shortest bond.", "The values with spin–orbit coupling rest on a further run, with no atom moved and the spins started along c. All the others leave it out. A small change in an actinide's spin doesn't show that the coupling matters little.", "The moments on uranium are the spins alone, without the orbital moment, which opposes the spin and is usually as large or larger. The real moments on uranium, and their order, may be quite different, or they may vanish.", "In our tests on UO₂, CeO₂ and CeF₃, the gap in r²SCAN+U was about 1 to 3 eV too narrow (against the measured gaps in Chen and Kaltsoyannis, J. Phys. Chem. C 126, 11426, 2022; Lukens et al., Chemical Science, 2023; and Itoh et al., Journal of Luminescence, 2009).", "With spin–orbit coupling a gap in r²SCAN+U is usually too narrow, so it needn't be nearer the real one than the gap without."], "caution": "Some of these results are doubtful; see the notes after them.", "values": {"magnetic_order": "ferromagnetic", "kind_of_order_is_decided_in_this_method": false, "net_moment_μB_per_formula_unit": 3.0, "magnetisation_T": 0.14, "site_moments_μB": {"U": 2.72}, "with_spin_orbit": {"sizes_of_spin_moments_μB": {"U": 2.61}, "net_spin_moment_μB_per_formula_unit": 2.9}, "without_it_on_the_same_k_points": {"sizes_of_spin_moments_μB": {"U": 2.72}, "net_spin_moment_μB_per_formula_unit": 3.0}, "list_of_orders": [{"order": "parallel spins", "energy_meV_per_magnetic_atom": 0}, {"order": "spins opposed in none of the U–U pairs at 6.80 Å and half at 7.23 Å", "energy_meV_per_magnetic_atom": 0.0}, {"order": "spins opposed in none of the U–U pairs at 6.80 Å and all at 7.23 Å", "energy_meV_per_magnetic_atom": 0.0}, {"order": "spins opposed in 2/3 of the U–U pairs at 6.80 Å and half at 7.23 Å", "energy_meV_per_magnetic_atom": 0.1}]}, "structure": {"cell": {"a": 6.8, "c": 12.139}, "sites": [["Na", "2b", 0, 0, 0], ["Mg", "2c", "1/3", "2/3", 0.25], ["U", "2d", "2/3", "1/3", 0.25], ["Cl", "12i", 0.0293, 0.3652, 0.1303]], "relaxed_in": "r²SCAN+U (U = 1 eV on uranium)", "starting_structure": "a calculated one from the Alexandria database"}, "ground_state": {"method": "r²SCAN+U", "program": "dft", "energy_above_hull_meV_per_atom": 46}, "notes_on_the_results": {"notes": ["By their coarse meshes of k-points, the list's energies can be several meV off.", "The lowest orders that were compared lie within 1 meV per magnetic atom of each other, so in this method the crystal would order only below about 10 K, if at all, unless other pairs of spins couple more strongly.", "The magnetic order is undecided, since the lowest states are too close to rank with confidence. One of them has opposed spins and no net moment, and the values are for another.", "This is the lowest state found from seven collinear starts. The list's distances and energies, per U, are from rougher runs with fewer k-points, on the structure relaxed from parallel spins. In the rougher runs, an opposed order at +0.1 meV per U has a gap in r²SCAN+U that is 0.06 eV wider than parallel spins'. The list leaves out further states, from +0.1 up.", "The electrons with a U may settle in several states, and this is the lowest that a search found in this cell."]}}